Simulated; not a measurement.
{"formula": "Lu2WO6", "space_group": "P2_12_12_1", "property": "point defect", "of": {"defect": "Mg on Lu's site", "site": ["Lu", "4a", 0.0147, 0.1038, 0.4674]}, "method": {"name": "r²SCAN supercell at one k-point, searched from several starting structures in PBEsol, relaxed in VASP, given its energies by single points in our DFT code, corrected for its size, and set against HSE06's band edges", "program": "VASP 6.6.1 for the supercells' structures, with our DFT code for their energies, our DFT code for the band edges and the permittivity, and pydefect 0.10.1 for the correction", "known_error": "Twenty-four acceptors' levels were 0.26 eV from measured ones on average, and mostly too deep, and localised holes were up to 0.8 eV too deep; formation energies were 0.5 eV off for Schottky and Frenkel pairs, nearly all in halides, and a like calculation of neutral oxygen vacancies was 0.8 eV off. All those tests but the oxygen vacancies' had VASP's energies for the supercells, and not our DFT code's. The cells weren't relaxed again in our DFT code, which would usually change the energies only slightly. A capture's relaxation and emission peak are more sensitive to that."}, "notes": ["Charges from +1 to −1 were calculated, in a supercell of 72 atoms whose images lie 10.3 Å apart. There, at one mean-value k-point, away from Γ, VASP relaxed eleven defect structures with PBEsol, and then, with r²SCAN, the best at each charge that the defect held. A relaxation stops, often at its first step in the second functional, once it is predicted to gain under 4 meV more in the first or 8 meV in the second, and that gain is counted. One that runs out of steps may have up to 50 meV left. The size correction (after Kumagai and Oba) uses a static permittivity of 17.1 to 19.3 by axis. Of two sites it is on the one that is lowest at a charge of −1, by 0.08 eV in PBEsol. Its other charges were started only there, and on another site its levels may differ.", "The remaining notes are on the crystal's structure and ground state.", "In a wide-gap oxide of Ti, V, Nb, Ta, Mo or W, the gap in r²SCAN is typically 0 to 15% below the measured edge of absorption, by our tests.", "With spin–orbit coupling a gap in r²SCAN is usually too narrow, so it needn't be nearer the real one than the gap without."], "caution": "Some of these results are doubtful; see the notes after them.", "structure": {"cell": {"a": 5.135, "b": 8.94, "c": 9.753}, "sites": [["Lu", "4a", 0.0147, 0.1038, 0.4674], ["Lu", "4a", 0.04, 0.2194, 0.8736], ["W", "4a", 0.0376, 0.4948, 0.3448], ["O", "4a", 0.09, 0.8421, 0.032], ["O", "4a", 0.1778, 0.6381, 0.8182], ["O", "4a", 0.1776, 0.9543, 0.302], ["O", "4a", 0.1975, 0.6412, 0.2345], ["O", "4a", 0.2345, 0.1155, 0.0699], ["O", "4a", 0.2468, 0.5896, 0.4955]], "relaxed_in": "r²SCAN", "starting_structure": "a calculated one from the Alexandria database"}, "values": {"host_band_gap_eV": 4.97, "stable_charges": [1, 0, -1], "transition_levels": [{"charges": "+1/0", "above_valence_band_eV": null, "below_conduction_band_eV": null}, {"charges": "0/-1", "above_valence_band_eV": 1.11, "below_conduction_band_eV": 3.86, "kind": "hole localised at the defect"}], "formation_energy_with_fermi_level_at_valence_band_top_eV": {"+1": null, "0": 2.17, "-1": 3.28}, "formation_energy_with_fermi_level_in_mid_gap_eV": 0.79, "growth_for_these_energies": {"favours_the_defect": "most", "chemical_potentials_from_elements_at_0_K_eV": {"Mg": -5.01, "Lu": -8.1}, "in_equilibrium_with": ["O₂ gas at 1000 K and 1 bar", "solid Lu₆WO₁₂ from the Materials Project", "solid MgWO₄ from the Materials Project"]}, "unpaired_electrons": {"+1": null, "0": 1, "-1": 0}, "capture_of_a_carrier": {"charge_before": 0, "captures": "electron", "zero_phonon_line_eV": 3.86, "relaxation_energy_eV": 1.48, "mean_phonon_energy_meV": 47, "huang_rhys_factor": 31.9, "classical_barrier_to_nonradiative_capture_eV": 0.95, "emission_peak_if_radiative_eV": 2.37, "emission_width_at_300_K_eV": 0.73}}, "ground_state": {"method": "r²SCAN", "program": "our DFT code", "energy_above_hull_meV_per_atom": 25, "magnetic_order": "none"}, "notes_on_the_results": {"notes": ["Aligned by the mean electrostatic potential, HSE06's valence-band top lies 0.78 eV below r²SCAN's, and its conduction-band bottom 0.45 eV above r²SCAN's, whose gap is 3.73 eV with the supercell's settings. These values leave out spin–orbit coupling, which narrows the ground state's gap by 0.15 eV. Unless it is said below, a deep level stays put while those edges move, so its depth changes by that edge's shift.", "The formation energies and levels are from single points in our DFT code with r²SCAN, at the same k-point, on the structures that VASP relaxed: the perfect cell's and the defect's at charges of +1 and −1, and also as the trapped hole distorts it. The elements' energies are our DFT code's too, as the chemical potentials are. The structures, the spins, the orbitals that decide which states count and the relaxation that follows a capture are VASP's. So are r²SCAN's own gap and band edges above, and the energy by which the perfect crystal traps a carrier, which therefore compares only roughly with the energies here.", "The level (+1/0) isn't settled, since if the localised hole comes out too deep, it comes out too near the valence band. At the level (0/−1) the hole is localised on a single O (one with 2 Lu and 1 W neighbours). Its energy is taken from the orbital that it empties, in the distorted cell with that orbital filled, since r²SCAN would spread it out, and moves with the valence-band top from r²SCAN to HSE06.", "At a charge of −1, it has 5 O at 2.05 to 2.17 Å, where Lu had 7 O at 2.18 to 2.55 Å (of which 2 O are now 2.62 to 2.87 Å away). At a charge of +1, it has 6 O at 2.00 to 2.50 Å, where Lu had 7 O at 2.18 to 2.55 Å (of which 1 O is now 2.89 Å away), and lies 0.5 Å off the site, and one O atom has moved 1.2 Å off its site, and two O have formed a bond of 1.50 Å. At a charge of 0 the defect has the localised hole. 72% of its orbital is on one O, with 14% on another O nearby. The first O's bond to W, of 1.84 Å, lengthens by 0.19 Å, and its 2 bonds to Lu, of 2.25 to 3.00 Å, lengthen by between 0.10 and 0.27 Å. The O moves 0.27 Å relative to those neighbours.", "At a charge of 0 the defect can capture an electron from the conduction-band bottom, which frees 3.86 eV. The atoms then move, by 4.6 amu^½ Å in mass-weighted distance, and give 1.48 eV to phonons, so the emission peaks at 2.37 eV. Of that relaxation, 0.31 eV is the correction for the cell's size, mostly for the ions' polarisation beyond it. The motion and its forces are only those within the cell. By the forces that set off that motion, the phonons' mean energy is 47 meV, and so the Huang–Rhys factor is 32. That makes the band 0.62 eV wide at half its height in the cold, and 0.73 eV at 300 K. The two states' parabolas cross 0.95 eV up, which is the classical barrier to capture without light. Any error in HSE06's gap passes into these energies. Stiff modes rule the phonons' mean energy, so the Huang–Rhys factor is a lower bound. The electron is taken from its band's edge, though by this method it first traps itself in this crystal, by 0.68 eV, which would lower the zero-phonon line by as much. In our tests in GaN, this method's emission peaks were 0.15 to 0.9 eV too low.", "By this method a hole also traps itself in the perfect crystal, by 0.93 eV, so no more than the rest of its depth binds it to the defect.", "O₂ is taken as no richer than at 1000 K and 1 bar, and all else is at 0 K. With the Fermi level less than 1.69 eV below the conduction-band bottom its energy is below zero, so it would form until it had pushed the Fermi level back.", "The charge 0 is stable by only 0.11 eV, which is within this method's error, so it may not be stable at all. This Mg has no valence electron left to give once the defect's charge is −1, so at +1 the further holes are on the host's atoms. Only the nearest neighbours are listed, so longer bonds may be left out. In such a compound of W, HSE06's gap may be too wide as well as too narrow, and the levels' depths err with it. The edges' error also passes into the formation energies of charged states, and of those with a shallow or localised carrier.", "With two or more holes, this defect may have a lower structure than the search found, since two O atoms can then bond, and not every pair was tried. So the values that this is likeliest to change aren't given, and the others are for the structures that were found.", "The remaining notes are on the crystal's structure and ground state.", "The crystal lies 25 meV per atom above another structure of this formula, a measured one (COD 7712111) in space group P2/c.", "The ground state's band edges weren't searched for again with spin–orbit coupling, so its gap with that may be too wide."]}, "run_times": {"this_property": ["Our DFT code, r²SCAN single point (36 atoms, 24 k-points): 34 s on 4 vCPUs (AMD EPYC).", "Our DFT code, HSE06 single point with band energies (36 atoms, 18 k-points, bands at 3 k-points): 5.7 min on 16 vCPUs (AMD EPYC).", "Our DFT code, r²SCAN single point with band energies (36 atoms, 54 k-points, bands at 4 k-points): 16 s on 16 vCPUs (AMD EPYC).", "Our DFT code, r²SCAN DFPT Γ-point phonons, permittivity and Born charges with their ground state (36 atoms, 24 k-points, further k-points of its own for the field's response): 3.0 min on 16 vCPUs (AMD EPYC).", "pydefect, finite-size charge corrections, 22 runs: 2 to 4 s each on 4 vCPUs, summing to 54 s.", "Our DFT code, r²SCAN single point, 4 runs (72 atoms, 1 k-point): from 16 s to 63 s (charged cell) on 4 vCPUs (Intel Xeon), summing to 2.4 min.", "Our DFT code, r²SCAN single point with band energies (36 atoms, 54 k-points, bands at 12 k-points): 3.6 min on 4 vCPUs (Intel Xeon).", "Its runs, timed or not, include those on the perfect crystal, and any on an element, but not those behind its hull of competing phases."]}}